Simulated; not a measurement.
{"formula": "SrPd2InSn", "space_group": "P2_1/m", "property": "Bader charges", "method": {"name": "r²SCAN, with Bader's analysis of the density", "program": "our DFT code", "known_error": "In our tests on over 100 crystals, our DFT code's and VASP's mean charges of an element differed by 0.01 e in the median, and by about 0.3 e at most, in perchlorates, where our DFT code's match a calculation with all the electrons."}, "notes": ["Sites are numbered by element in the order of the structure's list, and are given only where an element's atoms differ by 0.05 e or more.", "A Bader charge is not an oxidation state: in a salt it's usually smaller, and in an alloy it also counts how the atoms share the space.", "Our own script averages the atoms' charges, and gives any maximum of the density on a bond between two like atoms of a non-metal or metalloid to those atoms.", "Electrons between the atoms, as in an electride, count as an atom's unless the density has a maximum there.", "The values leave out spin–orbit coupling."], "structure": {"cell": {"a": 4.71, "b": 4.67, "c": 10.632, "beta": 91.43}, "sites": [["Sr", "2e", 0.2407, 0.25, 0.241], ["Pd", "2e", 0.2604, 0.25, 0.6335], ["Pd", "2e", 0.7876, 0.25, 0.0004], ["In", "2e", 0.7527, 0.25, 0.5007], ["Sn", "2e", 0.2777, 0.25, 0.8815]], "relaxed_in": "r²SCAN", "starting_structure": "a calculated one from the Open Quantum Materials Database"}, "values": {"mean_charges_e": {"Sr": 1.43, "Pd": -0.92, "In": 0.21, "Sn": 0.19}, "charges_of_unlike_sites_e": {"Pd1": -1.04, "Pd2": -0.79}, "mean_basin_volumes_Å3": {"Sr": 19.8, "Pd": 24.8, "In": 23.5, "Sn": 24.0}}, "ground_state": {"method": "r²SCAN", "program": "our DFT code", "energy_above_hull_meV_per_atom": 0, "magnetic_order": "none"}, "run_times": {"this_property": ["Our DFT code, r²SCAN single point with Bader charges (10 atoms, 384 k-points): 16 s on 16 vCPUs (AMD EPYC)."]}}